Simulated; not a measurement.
{"formula": "ZrTi2Ni4As4", "space_group": "Pm", "property": "Seebeck coefficient against doping and temperature", "of": {"carriers": "holes"}, "method": {"name": "Boltzmann equation at a constant relaxation time, on r²SCAN's bands with spin–orbit coupling", "program": "The DFT code and BoltzTraP2 26.3.1", "known_error": "In our tests on six undoped semimetals at 300 K, it had the wrong sign in four, and missed the measured coefficients by 9 to 177 μV/K. In later tests with the DFT code on ScAs and WSi₂, whose bands overlap by over 1 eV, it had the right signs, and missed their small coefficients by up to 7 μV/K. Our only test on a doped crystal whose bands overlap by over 0.1 eV in r²SCAN was Cu₃SbSe₄, which is really a semiconductor, and there it missed measured coefficients by up to 340 μV/K."}, "notes": ["BoltzTraP2 interpolated the bands from 642 k-points that symmetry leaves distinct, and misses further points near the edges by about 3 meV.", "Each mass is that of one parabolic band with as many holes and the same conductivity or Seebeck coefficient. Those are of the holes alone, and count the undoped crystal's own among them.", "The values without an axis are for grains of all orientations side by side. In so low a symmetry the axes are the conductivity's principal ones, which are found anew at each doping and temperature.", "While one sign of carrier conducts, the coefficient depends on how the relaxation time changes with energy, and not on its length. The second set of values has scattering in proportion to the density of states, which in doped crystals missed measurements by more, nearly always falling short, and sometimes had the wrong sign. Among undoped semimetals it had the measured sign in CoSi, NbP, NbAs, TaAs and ScAs, but on r²SCAN's bands not in Fe₂VAl.", "Doping only moves the Fermi level in the static crystal's bands, which is crude at 10²¹ per cm³. Phonon drag and polarons are left out, and whether the crystal can be so doped or so heated isn't calculated."], "caution": "Some of these results are doubtful; see the notes after them.", "structure": {"cell": {"a": 6.22, "b": 3.734, "c": 7.109, "beta": 89.92}, "sites": [["Zr", "1a", 0, 0, 0], ["Ti", "1b", 0.0596, 0.5, 0.3778], ["Ti", "1b", 0.5481, 0.5, 0.504], ["Ni", "1a", 0.3826, 0, 0.2506], ["Ni", "1a", 0.8928, 0, 0.6283], ["Ni", "1b", 0.1497, 0.5, 0.7438], ["Ni", "1b", 0.6725, 0.5, 0.131], ["As", "1a", 0.2766, 0, 0.5785], ["As", "1a", 0.7647, 0, 0.3203], ["As", "1b", 0.3024, 0.5, 0.0635], ["As", "1b", 0.7534, 0.5, 0.8044]], "relaxed_in": "r²SCAN", "starting_structure": "a calculated one from the Open Quantum Materials Database"}, "values": {"net_doping_per_cm3": [1e+18, 1e+19, 1e+20, 1e+21], "seebeck_coefficient_microvolt_per_K": {"300 K": [-2, -1, 4, 27], "600 K": [-2, -2, 2, 24], "900 K": [-2, -2, 0, 15]}, "seebeck_coefficient_with_scattering_by_density_of_states_microvolt_per_K": {"300 K": [44, 44, 41, 7], "600 K": [46, 46, 44, 22], "900 K": [40, 40, 39, 23]}, "seebeck_coefficient_by_axis_microvolt_per_K": {"best conducting": {"300 K": [33, 33, 35, 38], "600 K": [46, 46, 48, 51], "900 K": [46, 46, 47, 48]}, "second": {"300 K": [-38, -37, -32, 6], "600 K": [-57, -56, -54, -16], "900 K": [-61, -61, -59, -26]}, "third": {"300 K": [-22, -22, -14, 15], "600 K": [-34, -33, -30, -12], "900 K": [-40, -40, -39, -38]}}, "conductivity_over_relaxation_time_1e18_per_ohm_m_s": {"300 K": [18, 18, 18, 24], "600 K": [22, 22, 23, 25], "900 K": [26, 26, 26, 27]}, "conductivity_over_relaxation_time_by_axis_1e18_per_ohm_m_s": {"best conducting": {"300 K": [26, 26, 27, 43], "600 K": [33, 33, 34, 45], "900 K": [40, 40, 40, 47]}, "second": {"300 K": [19, 19, 18, 17], "600 K": [21, 21, 21, 18], "900 K": [22, 22, 22, 20]}, "third": {"300 K": [10, 10, 10, 12], "600 K": [13, 13, 13, 13], "900 K": [15, 15, 15, 14]}}, "undoped_seebeck_coefficient_microvolt_per_K": {"300 K": -2, "600 K": -2, "900 K": -2}, "undoped_seebeck_coefficient_with_scattering_by_density_of_states_microvolt_per_K": {"300 K": 44, "600 K": 47, "900 K": 40}, "undoped_seebeck_coefficient_by_axis_microvolt_per_K": {"best conducting": {"300 K": 33, "600 K": 46, "900 K": 46}, "second": {"300 K": -38, "600 K": -57, "900 K": -61}, "third": {"300 K": -22, "600 K": -34, "900 K": -40}}, "undoped_conductivity_over_relaxation_time_1e18_per_ohm_m_s": {"300 K": 18, "600 K": 22, "900 K": 26}, "undoped_conductivity_over_relaxation_time_by_axis_1e18_per_ohm_m_s": {"best conducting": {"300 K": 26, "600 K": 33, "900 K": 40}, "second": {"300 K": 19, "600 K": 21, "900 K": 22}, "third": {"300 K": 10, "600 K": 13, "900 K": 15}}, "undoped_carriers_of_each_sign_per_cm3": {"300 K": 3.6e+20, "600 K": 6.2e+20, "900 K": 9.7e+20}, "fermi_level_below_the_valence_band_top_eV": {"300 K": [0.15, 0.15, 0.16, 0.25], "600 K": [0.18, 0.18, 0.18, 0.25], "900 K": [0.2, 0.2, 0.21, 0.26]}, "conductivity_mass_in_electron_masses": {"300 K": [0.97, 0.98, 0.99, 1.3], "600 K": [1.2, 1.2, 1.3, 1.5], "900 K": [1.6, 1.6, 1.7, 1.9]}, "seebeck_mass_in_electron_masses": {"300 K": [1.3, 1.3, 1.3, 1.4], "600 K": [1.3, 1.3, 1.3, 1.2], "900 K": [1.2, 1.2, 1.2, 1.1]}, "highest_power_factor_over_relaxation_time_1e10_W_per_m_K2_s": {"300 K": 1.7, "600 K": 1.5, "900 K": 0.6}, "doping_at_that_power_factor_per_cm3": {"300 K": 1e+21, "600 K": 1e+21, "900 K": 1e+21}, "seebeck_coefficient_at_that_power_factor_microvolt_per_K": {"300 K": 27, "600 K": 24, "900 K": 15}, "overlap_of_these_bands_eV": 0.27}, "ground_state": {"method": "r²SCAN", "program": "dft", "energy_above_hull_meV_per_atom": 14, "magnetic_order": "none"}, "notes_on_the_results": {"notes": ["The undoped crystal's own electrons and holes change the coefficient by 10 μV/K or more up to 10²¹ per cm³ at 300 K, up to 10²¹ at 600 K and up to 10²¹ at 900 K, and the second set's often at heavier doping and lower temperature too. Those values, of which some even have their sign reversed, hang on the overlap, and on giving electrons and holes the same relaxation time. r²SCAN can close a real gap. HSE06 gives these bands no gap.", "The bands have an overlap of 0.27 eV, against an overlap of 0.27 eV without spin–orbit coupling. A narrow gap or an overlap can change much with the method, and these results with it.", "Within 0.3 eV of their top, the valence bands have maxima at the zone-boundary point k = (0.5, 0, 0) (one valley). Here k is in the reciprocal axes of the conventional cell. Valleys with a barrier of under 15 meV between them count as one.", "If the real crystal has a gap, even HSE06 may leave it too narrow or closed, since the structure was relaxed without one, which can move the bonds that set it.", "The undoped values hang on the overlap, and the coefficient above all on the assumption that electrons and holes have the same relaxation time. At 300, 600 and 900 K the two sets disagree even in its sign, so the bands alone don't settle it.", "The highest power factor is sought among the dopings of 10¹⁷ to 10²¹ per cm³ that give the coefficient the carriers' own sign, and leave the Fermi level within 0.5 eV of the overlap. At 300, 600 and 900 K it is still rising at one of those limits. At 300, 600 and 900 K its coefficient is under 100 μV/K in size, so the carriers' own conduction of heat would leave a poor thermoelectric."]}, "run_times": {"this_property": ["r²SCAN+SOC single point with band energies, 6 runs (11 atoms, 320 k-points): from 75 s (bands at 70 k-points) to 1.7 min (bands at 130 k-points) on 16 vCPUs, summing to 8.9 min.", "BoltzTraP2, band interpolation and Boltzmann transport (11 atoms, 26 bands, 642 irreducible k-points): 54 s on 4 vCPUs (AMD EPYC).", "BoltzTraP2, band interpolation and search for valleys (11 atoms, 26 bands, 642 irreducible k-points): 32 s on 4 vCPUs (AMD EPYC).", "Together these used 2.5 vCPU-hours."]}}